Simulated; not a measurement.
{"formula": "Ca6TeSe5", "space_group": "C2/m", "property": "band gap under pressure", "method": {"name": "r²SCAN+rVV10, from cells of slightly less and more volume with the shape and atoms relaxed, at 0 K", "program": "dft", "known_error": "In our tests of r²SCAN on nine mostly stiff crystals without moments, the gap's dE/d ln V was on average 1.0 eV from the measured one and its dE/dP 7 meV per GPa, though a soft crystal's error per GPa can be many times that."}, "notes": ["The slopes leave out spin–orbit coupling, which can change them.", "The remaining notes are on the crystal's structure and ground state.", "The gap in r²SCAN+rVV10 is typically 20 to 30% too narrow, by our tests.", "With spin–orbit coupling a gap in r²SCAN+rVV10 is usually too narrow, so it needn't be nearer the real one than the gap without."], "values": {"gap_slope_with_pressure_meV_per_GPa": -49.7, "gap_slope_with_log_volume_eV": 2.55, "least_direct_gap_slope_with_log_volume_eV": 1.31, "hydrostatic_bulk_modulus_GPa": 51.2}, "structure": {"cell": {"a": 7.333, "b": 12.696, "c": 7.328, "beta": 109.5}, "sites": [["Ca", "4i", 0.2591, 0, 0.7443], ["Ca", "8j", 0.2427, 0.3277, 0.7452], ["Te", "2a", 0, 0, 0], ["Se", "2d", 0, 0.5, 0.5], ["Se", "4g", 0, 0.3334, 0], ["Se", "4h", 0, 0.1649, 0.5]], "relaxed_in": "r²SCAN+rVV10", "starting_structure": "a calculated one from the Alexandria database"}, "ground_state": {"method": "r²SCAN+rVV10", "program": "dft", "energy_above_hull_meV_per_atom": 16, "band_gap_eV": 2.27, "band_gap_with_spin_orbit_eV": 2.11, "magnetic_order": "none"}, "notes_on_the_results": {"notes": ["With 2% less and more volume (steps of 0.02 in ln V), and the shape and atoms relaxed, the pressure changes by +1.07 and −0.98 GPa, which is a bulk modulus of 51.2 GPa. Each 1% of volume changes a by 0.33%, b by 0.34% and c by 0.33%, and the angles too.", "The r²SCAN+rVV10 gap changes by −52 meV when squeezed and by +50 meV when stretched, so dE/d ln V is 2.55 eV and dE/dP is −49.7 meV per GPa.", "The least direct gap changes by −27 meV when squeezed and by +25 meV when stretched, so its dE/d ln V is 1.31 eV and its dE/dP is −25.7 meV per GPa."]}, "run_times": {"this_property": ["r²SCAN+rVV10 relaxation in a fixed cell, 7 runs (12 atoms, 5×5×5 k-mesh): from 10 s to 17 s (both of those: 3 steps) on 16 vCPUs (AMD EPYC), summing to 1.7 min.", "r²SCAN+rVV10 single point with band energies, 3 runs (12 atoms, bands at 25 k-points): from 23 s (3×3×3 k-mesh) to 30 s (36 k-points) on 4 vCPUs (AMD EPYC), summing to 82 s.", "Together these used 32 vCPU-minutes."]}}